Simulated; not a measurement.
{"material": "amorphous Y₀.₈Ta₀.₂O₁.₇ on Si₃Ge", "family": "amorphous insulators on silicon, germanium and other cubic channels", "design": {"channel": "Si3Ge", "host": "Y", "guest": "Ta", "share": 0.2, "nitrogen": 0}, "what": "one periodic stack of amorphous Y₀.₈Ta₀.₂O₁.₇ and Si₃Ge(001), with two interfaces", "formula": "Ta8Y32Ge24O84Si64", "method": "A stack is periodic, with two abrupt interfaces on Si₃Ge(001), and has no native oxide, interlayer, hydrogen or fixed charge. The insulator has just enough extra anions to take the electrons of the faces' cut bonds. The channel is an unstrained, ordered cell of eight atoms, and not a random alloy. The insulator was melted and quenched between the faces by the learned potential PET-MAD, with every mass set to 25 u, under restraints that keep the channel whole, its back bonds free of anions, the anions apart and the film unpolarised. Then r²SCAN relaxed it for up to about eight steps at one k-point, with the channel's inner planes held, and lined up the two sides by the potentials at their atoms. The insulator's edges are medians over 6 cells of the glass alone, which PET-MAD quenched and r²SCAN relaxed. They are from PBE0 with 1/ε∞ of exact exchange, in one snapshot of PET-MAD's zero-point and 300 K vibrations. The channel's edges are HSE06's at r²SCAN's lattice, with the valence edge raised as spin–orbit coupling raises r²SCAN's. The code is our DFT code, but for the channel's lattice and spin–orbit shift and the glass's ε∞, which are VASP's.", "check_against_measurements": {"summary": "This method failed its check, against internal photoemission from one group on 12 channels and photoemission from seven groups on silicon. Between channels, a change in the insulator's conduction edge over the channel's valence edge was 0.68 eV off (root mean square), where 0.5 was allowed and predicting no change gives 0.70. A change of insulator was 0.69 eV off for electrons, against 0.64, and 0.87 for holes, against 0.92. Without silica, both were about twice as far off as predicting no change. Against internal photoemission, the conduction edges of insulators other than silica lay 0.5 eV too low on silicon, on average, and 0.5 eV too high on germanium. Barriers for holes were 0.7 eV too high on average, and Al₂O₃'s and HfO₂'s on silicon 0.9 to 2.3 eV too high. Nine of the alloy channels weren't compared, SiGe among them. The channel's gap, which the barrier for electrons subtracts, is unchecked, as are the density, the permittivity and the bonds.", "properties": {}}, "caveats": ["The potential feels no long-range field, and it sets where the ions near the interface end up, and so the interface's dipole. Melting eight pairs again in r²SCAN moved their mean barriers by up to 0.7 eV, and the standard errors leave that out.", "A stack has a gap if r²SCAN gives it over 0.3 eV at its one k-point. The others are averaged in, and the mean is unsound if they are the majority.", "By our own rule, a cell is partly crystallised if its cations' strongest Bragg peak is over half a perfect crystal's. Glassy ones have 0.15 to 0.4 of it, and some lie between.", "The hybrid's gaps of these glasses can miss those of real films by about 2 eV either way. Silica's is 9.9 eV against a measured 8.9 (Afanas'ev and Stesmans, 2000)."], "against_photoemission": "This very pair wasn't compared. In the check's Y₂O₃ on Si, the insulator's conduction edge over the channel's valence edge is 0.13 eV below the median of 2 series of measurements (whose values span 0.4 eV), and the barrier for holes is 0.14 eV below the median of 2 series of measurements (whose values span 0.8 eV). This design may miss by another amount.", "this_stack": {"electron_barrier_ev": 1.699, "hole_barrier_ev": 3.224, "r2scan_gap_at_one_k_point_ev": 1.147}, "mean_of_all_stacks": {"electron_barrier_ev": 1.748, "hole_barrier_ev": 3.175, "percent_with_a_gap": 100.0}, "partly_crystallised": false, "strongest_bragg_peak_of_the_cations": 0.27, "mean_atom_of_the_channel_faces": {"bonds_to_insulator_anions": 2.0, "bonds_to_insulator_cations": 0.0, "bonds_along_the_face": 0.0, "share_with_under_four_bonds": 0.0}, "largest_force_left_ev_angstrom": 0.111, "quench_ps": 13.8, "structure_from_learned_potential": {"lattice_angstrom": [[10.99, 0.0, 0.0], [0.0, 10.99, 0.0], [0.0, 0.0, 30.798]], "sites_fractional": [["Si", 0.0077, 0.0264, 0.4544], ["Si", 0.2267, 0.2178, 0.45], ["Si", 0.9807, 0.4656, 0.4547], ["Si", 0.272, 0.7581, 0.4469], ["Si", 0.4679, 0.9705, 0.4495], ["Si", 0.7627, 0.2759, 0.4422], ["Si", 0.5149, 0.5249, 0.4471], ["Si", 0.7207, 0.7322, 0.4526], ["Ge", 0.1203, 0.3652, 0.4057], ["Si", 0.3688, 0.1167, 0.404], ["Ge", 0.1147, 0.8719, 0.4094], ["Si", 0.3798, 0.6288, 0.4005], ["Ge", 0.6182, 0.3813, 0.4006], ["Si", 0.8792, 0.1308, 0.4031], ["Ge", 0.6155, 0.8675, 0.4044], ["Si", 0.8758, 0.6238, 0.4104], ["Si", 0.9992, 0.2491, 0.3563], ["Ge", 0.2426, 0.9939, 0.3584], ["Si", 0.9958, 0.7466, 0.3611], ["Ge", 0.2479, 0.4973, 0.3591], ["Si", 0.4941, 0.2454, 0.3585], ["Ge", 0.7489, 0.9997, 0.3596], ["Si", 0.4998, 0.7491, 0.3552], ["Ge", 0.7544, 0.5062, 0.358], ["Si", 0.1236, 0.1264, 0.3122], ["Si", 0.3764, 0.3736, 0.3122], ["Si", 0.1236, 0.6264, 0.3122], ["Si", 0.3764, 0.8736, 0.3122], ["Si", 0.6236, 0.1264, 0.3122], ["Si", 0.8764, 0.3736, 0.3122], ["Si", 0.6236, 0.6264, 0.3122], ["Si", 0.8764, 0.8736, 0.3122], ["Si", 0.9986, 0.0014, 0.2686], ["Si", 0.2514, 0.2486, 0.2686], ["Si", 0.9986, 0.5014, 0.2686], ["Si", 0.2514, 0.7486, 0.2686], ["Si", 0.4986, 0.0014, 0.2686], ["Si", 0.7514, 0.2486, 0.2686], ["Si", 0.4986, 0.5014, 0.2686], ["Si", 0.7514, 0.7486, 0.2686], ["Ge", 0.1236, 0.3736, 0.224], ["Si", 0.3764, 0.1264, 0.224], ["Ge", 0.1236, 0.8736, 0.224], ["Si", 0.3764, 0.6264, 0.224], ["Ge", 0.6236, 0.3736, 0.224], ["Si", 0.8764, 0.1264, 0.224], ["Ge", 0.6236, 0.8736, 0.224], ["Si", 0.8764, 0.6264, 0.224], ["Si", 0.9986, 0.2486, 0.1784], ["Ge", 0.2514, 0.0014, 0.1784], ["Si", 0.9986, 0.7486, 0.1784], ["Ge", 0.2514, 0.5014, 0.1784], ["Si", 0.4986, 0.2486, 0.1784], ["Ge", 0.7514, 0.0014, 0.1784], ["Si", 0.4986, 0.7486, 0.1784], ["Ge", 0.7514, 0.5014, 0.1784], ["Si", 0.1236, 0.1264, 0.1338], ["Si", 0.3764, 0.3736, 0.1338], ["Si", 0.1236, 0.6264, 0.1338], ["Si", 0.3764, 0.8736, 0.1338], ["Si", 0.6236, 0.1264, 0.1338], ["Si", 0.8764, 0.3736, 0.1338], ["Si", 0.6236, 0.6264, 0.1338], ["Si", 0.8764, 0.8736, 0.1338], ["Si", 0.9984, 0.0013, 0.0892], ["Si", 0.2531, 0.2482, 0.0901], ["Si", 0.0018, 0.4998, 0.0909], ["Si", 0.2495, 0.7485, 0.0881], ["Si", 0.5086, 0.9942, 0.0911], ["Si", 0.7472, 0.2541, 0.0903], ["Si", 0.5001, 0.5003, 0.0881], ["Si", 0.7514, 0.7493, 0.0879], ["Ge", 0.1239, 0.3715, 0.0458], ["Si", 0.395, 0.1307, 0.0504], ["Ge", 0.1176, 0.8726, 0.0425], ["Si", 0.378, 0.6242, 0.0427], ["Ge", 0.622, 0.3733, 0.0416], ["Si", 0.8761, 0.1339, 0.0478], ["Ge", 0.6277, 0.8737, 0.0402], ["Si", 0.8868, 0.6286, 0.0459], ["Si", 0.9837, 0.2658, 0.0014], ["Ge", 0.2809, 0.9917, 0.0088], ["Si", 0.0173, 0.7255, 0.9953], ["Ge", 0.2328, 0.5095, 0.997], ["Si", 0.5145, 0.2287, 0.9966], ["Ge", 0.7423, 0.032, 0.9976], ["Si", 0.4788, 0.7658, 0.9977], ["Ge", 0.7806, 0.4853, 0.0006], ["Y", 0.8549, 0.4101, 0.548], ["O", 0.1776, 0.4427, 0.5919], ["O", 0.3721, 0.8642, 0.9837], ["O", 0.653, 0.3859, 0.5461], ["Y", 0.4369, 0.6628, 0.6375], ["O", 0.0192, 0.9525, 0.601], ["O", 0.5819, 0.5139, 0.7807], ["O", 0.1769, 0.656, 0.8359], ["O", 0.9549, 0.7601, 0.9504], ["O", 0.4444, 0.6503, 0.8327], ["O", 0.8228, 0.016, 0.9497], ["Ta", 0.2894, 0.9052, 0.6634], ["O", 0.1127, 0.9939, 0.8925], ["O", 0.8273, 0.056, 0.7685], ["Y", 0.7144, 0.2134, 0.8074], ["O", 0.2562, 0.9055, 0.8345], ["Ta", 0.2209, 0.4584, 0.7306], ["O", 0.1233, 0.1183, 0.4663], ["Y", 0.2385, 0.7706, 0.5518], ["O", 0.0365, 0.4741, 0.5035], ["O", 0.7574, 0.808, 0.4955], ["O", 0.6139, 0.9385, 0.6929], ["O", 0.6391, 0.0406, 0.8309], ["Ta", 0.2082, 0.5583, 0.8868], ["O", 0.0369, 0.5327, 0.8887], ["Y", 0.8667, 0.6546, 0.8981], ["O", 0.3428, 0.8619, 0.6075], ["O", 0.5737, 0.126, 0.5667], ["O", 0.3726, 0.4061, 0.7747], ["O", 0.337, 0.1551, 0.8693], ["Y", 0.0399, 0.6789, 0.7822], ["O", 0.0939, 0.4757, 0.6888], ["Y", 0.8844, 0.1117, 0.617], ["O", 0.6802, 0.746, 0.8728], ["Y", 0.9435, 0.1107, 0.908], ["Y", 0.738, 0.0534, 0.5192], ["O", 0.5295, 0.0338, 0.4908], ["O", 0.2223, 0.6282, 0.7495], ["O", 0.7731, 0.9521, 0.5804], ["Y", 0.739, 0.5996, 0.6385], ["O", 0.9037, 0.7302, 0.6352], ["O", 0.1553, 0.7598, 0.6521], ["O", 0.8472, 0.2137, 0.5618], ["Y", 0.8725, 0.7826, 0.5548], ["O", 0.1369, 0.9713, 0.6856], ["O", 0.7328, 0.4504, 0.6896], ["Y", 0.7651, 0.5824, 0.7932], ["O", 0.4553, 0.8642, 0.8823], ["O", 0.7523, 0.5352, 0.9466], ["O", 0.2666, 0.0546, 0.9566], ["Y", 0.3173, 0.7505, 0.7944], ["O", 0.4712, 0.8665, 0.774], ["Ta", 0.0923, 0.9784, 0.8301], ["O", 0.0539, 0.2038, 0.9612], ["O", 0.7679, 0.6124, 0.5613], ["Y", 0.2512, 0.2374, 0.9255], ["O", 0.3855, 0.802, 0.6965], ["Y", 0.5952, 0.9645, 0.6146], ["Y", 0.6838, 0.3886, 0.9017], ["Y", 0.0583, 0.5712, 0.6232], ["O", 0.8799, 0.3601, 0.9826], ["O", 0.619, 0.6226, 0.4686], ["O", 0.4563, 0.4698, 0.492], ["O", 0.6222, 0.1371, 0.98], ["Y", 0.9097, 0.4002, 0.716], ["O", 0.0627, 0.7063, 0.5654], ["Y", 0.0078, 0.0613, 0.7341], ["O", 0.1144, 0.4052, 0.7774], ["O", 0.6863, 0.2152, 0.4811], ["O", 0.5747, 0.6555, 0.6985], ["O", 0.4864, 0.298, 0.6664], ["Y", 0.2745, 0.8922, 0.9125], ["O", 0.7003, 0.1313, 0.6407], ["Y", 0.5485, 0.4472, 0.7114], ["O", 0.059, 0.8793, 0.7789], ["Y", 0.9612, 0.3771, 0.8437], ["O", 0.8902, 0.7163, 0.828], ["O", 0.7028, 0.7761, 0.7642], ["O", 0.9255, 0.9856, 0.849], ["O", 0.5963, 0.7623, 0.6145], ["O", 0.0985, 0.1197, 0.7967], ["O", 0.3632, 0.6231, 0.5679], ["Ta", 0.473, 0.466, 0.8259], ["O", 0.1266, 0.6299, 0.9862], ["Ta", 0.0085, 0.8612, 0.6501], ["O", 0.4374, 0.2841, 0.9578], ["O", 0.2921, 0.2787, 0.492], ["Ta", 0.5248, 0.7068, 0.89], ["O", 0.7955, 0.4969, 0.8591], ["O", 0.8578, 0.3768, 0.4655], ["O", 0.9162, 0.1995, 0.6926], ["Y", 0.2593, 0.4623, 0.5288], ["O", 0.2555, 0.2936, 0.7058], ["Y", 0.6032, 0.2925, 0.6087], ["O", 0.5343, 0.7116, 0.9527], ["O", 0.3641, 0.8678, 0.4673], ["Ta", 0.57, 0.8078, 0.728], ["Y", 0.7722, 0.9012, 0.8175], ["O", 0.9297, 0.9913, 0.4967], ["O", 0.4099, 0.3346, 0.573], ["Y", 0.2441, 0.26, 0.8163], ["Y", 0.5721, 0.5639, 0.5486], ["O", 0.907, 0.5863, 0.7458], ["O", 0.8938, 0.4663, 0.6164], ["O", 0.2356, 0.6763, 0.489], ["O", 0.3542, 0.1255, 0.781], ["O", 0.5655, 0.5115, 0.6198], ["Y", 0.4436, 0.0243, 0.8317], ["O", 0.5368, 0.5237, 0.8863], ["O", 0.3077, 0.4387, 0.8565], ["O", 0.2372, 0.4518, 0.9423], ["O", 0.8227, 0.2508, 0.8737], ["O", 0.8446, 0.3588, 0.7832], ["Y", 0.4168, 0.1758, 0.7196], ["Y", 0.4965, 0.2454, 0.5149], ["O", 0.8969, 0.9545, 0.6829], ["O", 0.5687, 0.3294, 0.8415], ["O", 0.3812, 0.046, 0.666], ["O", 0.6065, 0.2223, 0.7436], ["Y", 0.7304, 0.1034, 0.7087], ["Y", 0.3117, 0.3578, 0.636], ["O", 0.3521, 0.5102, 0.6823], ["O", 0.2947, 0.6868, 0.9119], ["O", 0.1027, 0.2655, 0.8718]]}, "structure_after_r2scan": {"lattice_angstrom": [[10.99, 0.0, 0.0], [0.0, 10.99, 0.0], [0.0, 0.0, 30.798]], "sites_fractional": [["Si", 0.0107, 0.0294, 0.4526], ["Si", 0.2282, 0.2221, 0.4484], ["Si", 0.9843, 0.4686, 0.4508], ["Si", 0.2765, 0.7628, 0.4487], ["Si", 0.4721, 0.9753, 0.446], ["Si", 0.7659, 0.2778, 0.4404], ["Si", 0.5161, 0.5287, 0.4462], ["Si", 0.7214, 0.7344, 0.4499], ["Ge", 0.1227, 0.3672, 0.4036], ["Si", 0.3701, 0.1209, 0.4028], ["Ge", 0.1171, 0.8725, 0.4099], ["Si", 0.3786, 0.6319, 0.4008], ["Ge", 0.6181, 0.3827, 0.4005], ["Si", 0.8809, 0.1317, 0.402], ["Ge", 0.6175, 0.8692, 0.4022], ["Si", 0.8778, 0.6267, 0.4095], ["Si", 0.0003, 0.2496, 0.3553], ["Ge", 0.2439, 0.9949, 0.3582], ["Si", 0.9978, 0.7486, 0.3604], ["Ge", 0.2503, 0.4997, 0.3581], ["Si", 0.4953, 0.2472, 0.3577], ["Ge", 0.751, 0.0012, 0.3584], ["Si", 0.4995, 0.7492, 0.3546], ["Ge", 0.7555, 0.5076, 0.3577], ["Si", 0.1236, 0.1264, 0.3122], ["Si", 0.3764, 0.3736, 0.3122], ["Si", 0.1236, 0.6264, 0.3122], ["Si", 0.3764, 0.8736, 0.3122], ["Si", 0.6236, 0.1264, 0.3122], ["Si", 0.8764, 0.3736, 0.3122], ["Si", 0.6236, 0.6264, 0.3122], ["Si", 0.8764, 0.8736, 0.3122], ["Si", 0.9986, 0.0014, 0.2686], ["Si", 0.2514, 0.2486, 0.2686], ["Si", 0.9986, 0.5014, 0.2686], ["Si", 0.2514, 0.7486, 0.2686], ["Si", 0.4986, 0.0014, 0.2686], ["Si", 0.7514, 0.2486, 0.2686], ["Si", 0.4986, 0.5014, 0.2686], ["Si", 0.7514, 0.7486, 0.2686], ["Ge", 0.1236, 0.3736, 0.224], ["Si", 0.3764, 0.1264, 0.224], ["Ge", 0.1236, 0.8736, 0.224], ["Si", 0.3764, 0.6264, 0.224], ["Ge", 0.6236, 0.3736, 0.224], ["Si", 0.8764, 0.1264, 0.224], ["Ge", 0.6236, 0.8736, 0.224], ["Si", 0.8764, 0.6264, 0.224], ["Si", 0.9986, 0.2486, 0.1784], ["Ge", 0.2514, 0.0014, 0.1784], ["Si", 0.9986, 0.7486, 0.1784], ["Ge", 0.2514, 0.5014, 0.1784], ["Si", 0.4986, 0.2486, 0.1784], ["Ge", 0.7514, 0.0014, 0.1784], ["Si", 0.4986, 0.7486, 0.1784], ["Ge", 0.7514, 0.5014, 0.1784], ["Si", 0.1236, 0.1264, 0.1338], ["Si", 0.3764, 0.3736, 0.1338], ["Si", 0.1236, 0.6264, 0.1338], ["Si", 0.3764, 0.8736, 0.1338], ["Si", 0.6236, 0.1264, 0.1338], ["Si", 0.8764, 0.3736, 0.1338], ["Si", 0.6236, 0.6264, 0.1338], ["Si", 0.8764, 0.8736, 0.1338], ["Si", 0.998, 0.001, 0.0893], ["Si", 0.2529, 0.2483, 0.0899], ["Si", 0.0019, 0.499, 0.0913], ["Si", 0.2488, 0.7487, 0.0881], ["Si", 0.5078, 0.9947, 0.0903], ["Si", 0.7475, 0.253, 0.0899], ["Si", 0.4988, 0.5015, 0.0881], ["Si", 0.75, 0.7504, 0.0876], ["Ge", 0.1235, 0.3716, 0.0454], ["Si", 0.39, 0.1277, 0.0492], ["Ge", 0.1159, 0.8719, 0.0424], ["Si", 0.3769, 0.6258, 0.042], ["Ge", 0.6184, 0.3726, 0.0418], ["Si", 0.8764, 0.132, 0.047], ["Ge", 0.6275, 0.8757, 0.0383], ["Si", 0.884, 0.6257, 0.0467], ["Si", 0.9832, 0.2659, 0.0014], ["Ge", 0.2766, 0.9884, 0.0073], ["Si", 0.0137, 0.7239, 0.9973], ["Ge", 0.2282, 0.5141, 0.9974], ["Si", 0.5106, 0.2278, 0.9969], ["Ge", 0.7414, 0.0366, 0.9958], ["Si", 0.476, 0.7676, 0.9966], ["Ge", 0.7787, 0.4818, 0.0017], ["Y", 0.8574, 0.4072, 0.5431], ["O", 0.188, 0.4384, 0.5886], ["O", 0.3696, 0.8648, 0.9808], ["O", 0.658, 0.3893, 0.5432], ["Y", 0.4495, 0.6653, 0.6387], ["O", 0.0262, 0.943, 0.5961], ["O", 0.5987, 0.4926, 0.7824], ["O", 0.1872, 0.6528, 0.8353], ["O", 0.9431, 0.7604, 0.9539], ["O", 0.4528, 0.6409, 0.8277], ["O", 0.8177, 0.0224, 0.9467], ["Ta", 0.3009, 0.9067, 0.6621], ["O", 0.0982, 0.9705, 0.8892], ["O", 0.8171, 0.0412, 0.7603], ["Y", 0.712, 0.2094, 0.8083], ["O", 0.2536, 0.9049, 0.8282], ["Ta", 0.224, 0.4643, 0.7275], ["O", 0.1247, 0.123, 0.4649], ["Y", 0.2411, 0.7699, 0.56], ["O", 0.0442, 0.4766, 0.4993], ["O", 0.7584, 0.8126, 0.4924], ["O", 0.6169, 0.946, 0.6913], ["O", 0.6409, 0.0361, 0.8293], ["Ta", 0.2111, 0.5526, 0.887], ["O", 0.0386, 0.5361, 0.8863], ["Y", 0.865, 0.6515, 0.9022], ["O", 0.3734, 0.8754, 0.6069], ["O", 0.5819, 0.1217, 0.5631], ["O", 0.3736, 0.411, 0.7729], ["O", 0.3219, 0.1334, 0.8703], ["Y", 0.0374, 0.6742, 0.7903], ["O", 0.0884, 0.4869, 0.6891], ["Y", 0.8901, 0.1033, 0.6135], ["O", 0.673, 0.7272, 0.8703], ["Y", 0.9442, 0.1158, 0.9063], ["Y", 0.7392, 0.0517, 0.5161], ["O", 0.5364, 0.039, 0.4868], ["O", 0.2136, 0.6331, 0.7484], ["O", 0.7796, 0.9481, 0.577], ["Y", 0.7513, 0.5981, 0.6354], ["O", 0.9234, 0.7174, 0.6409], ["O", 0.1826, 0.7659, 0.6382], ["O", 0.8466, 0.2136, 0.5602], ["Y", 0.8798, 0.7843, 0.5492], ["O", 0.1407, 0.9481, 0.6874], ["O", 0.7549, 0.4599, 0.6911], ["Y", 0.7448, 0.612, 0.8051], ["O", 0.4521, 0.8569, 0.8772], ["O", 0.7477, 0.5302, 0.9475], ["O", 0.2533, 0.0506, 0.9551], ["Y", 0.3228, 0.7462, 0.7921], ["O", 0.477, 0.8665, 0.773], ["Ta", 0.0904, 0.9806, 0.8263], ["O", 0.0534, 0.2088, 0.96], ["O", 0.7716, 0.6174, 0.5586], ["Y", 0.2482, 0.2354, 0.9257], ["O", 0.3961, 0.8058, 0.6958], ["Y", 0.6021, 0.9604, 0.6116], ["Y", 0.6786, 0.3825, 0.9032], ["Y", 0.061, 0.5605, 0.6196], ["O", 0.8777, 0.3584, 0.983], ["O", 0.6208, 0.626, 0.467], ["O", 0.4565, 0.477, 0.4916], ["O", 0.6229, 0.1441, 0.9789], ["Y", 0.9215, 0.3929, 0.7224], ["O", 0.0617, 0.6959, 0.5632], ["Y", 0.9987, 0.059, 0.7313], ["O", 0.1234, 0.3967, 0.7729], ["O", 0.6938, 0.2191, 0.4806], ["O", 0.5821, 0.659, 0.7005], ["O", 0.5039, 0.2992, 0.6651], ["Y", 0.2729, 0.8966, 0.9087], ["O", 0.7065, 0.1261, 0.6367], ["Y", 0.5698, 0.4463, 0.7111], ["O", 0.034, 0.8777, 0.7804], ["Y", 0.9527, 0.3765, 0.8395], ["O", 0.8921, 0.7343, 0.8356], ["O", 0.7124, 0.7833, 0.7635], ["O", 0.9243, 0.0278, 0.8414], ["O", 0.6116, 0.7584, 0.6149], ["O", 0.1146, 0.1127, 0.789], ["O", 0.3693, 0.6222, 0.5712], ["Ta", 0.4741, 0.4573, 0.8241], ["O", 0.1243, 0.6334, 0.9828], ["Ta", 0.0225, 0.8573, 0.6469], ["O", 0.4322, 0.2792, 0.9572], ["O", 0.2936, 0.2854, 0.4903], ["Ta", 0.5155, 0.6985, 0.8893], ["O", 0.7915, 0.4941, 0.8602], ["O", 0.8627, 0.3792, 0.4627], ["O", 0.9172, 0.2004, 0.6896], ["Y", 0.2558, 0.473, 0.5239], ["O", 0.2601, 0.3037, 0.6993], ["Y", 0.6149, 0.2879, 0.6045], ["O", 0.5324, 0.7129, 0.9515], ["O", 0.3704, 0.8742, 0.4643], ["Ta", 0.5787, 0.815, 0.7272], ["Y", 0.7864, 0.9119, 0.8149], ["O", 0.9345, 0.9904, 0.4951], ["O", 0.4281, 0.3265, 0.5722], ["Y", 0.2406, 0.2565, 0.8158], ["Y", 0.5759, 0.5659, 0.548], ["O", 0.9045, 0.545, 0.7727], ["O", 0.8964, 0.4632, 0.6099], ["O", 0.2457, 0.687, 0.493], ["O", 0.3682, 0.1376, 0.7816], ["O", 0.5739, 0.5094, 0.62], ["Y", 0.4453, 0.0212, 0.8299], ["O", 0.5297, 0.5164, 0.8854], ["O", 0.3044, 0.4304, 0.8563], ["O", 0.236, 0.4529, 0.9426], ["O", 0.8158, 0.2552, 0.8744], ["O", 0.873, 0.2943, 0.7812], ["Y", 0.4155, 0.1898, 0.7188], ["Y", 0.5006, 0.2462, 0.5123], ["O", 0.907, 0.957, 0.6747], ["O", 0.5598, 0.3174, 0.8431], ["O", 0.3711, 0.057, 0.668], ["O", 0.6083, 0.2384, 0.743], ["Y", 0.7272, 0.1216, 0.7055], ["Y", 0.333, 0.3681, 0.6322], ["O", 0.3598, 0.5171, 0.6822], ["O", 0.3057, 0.6826, 0.9087], ["O", 0.0951, 0.2594, 0.8692]]}, "definitions": "The barrier for holes is the channel's valence edge less the insulator's, and that for electrons is the insulator's conduction edge less the channel's. By our own rule, the glass's valence edge passes over one filled level for every 20 anions, which in oxides usually puts it 0.2 to 0.7 eV under the highest, and with nitrogen can put it further. Its conduction edge passes over up to as many empty levels that are spread over fewer than ten atoms.", "run_times": ["r²SCAN and HSE06 on the channel's crystal in our DFT code (8 atoms): 120 s on 16 vCPUs (Intel Xeon).", "melt, quench and vibrations of the glass with PET-MAD, 6 runs (97 atoms): 1,615 to 3,636 s each on 4 vCPUs (AMD EPYC).", "r²SCAN relaxation of the glass in our DFT code, 6 runs (97 atoms): 122 to 611 s each on 16 vCPUs (AMD EPYC, Intel Xeon).", "levels of the glass in our DFT code, once with HSE06 and twice with dielectric-dependent PBE0, 6 runs (97 atoms): 213 to 469 s each on 16 vCPUs (AMD EPYC, Intel Xeon).", "melt and quench of the insulator on the channel with PET-MAD, 10 runs (212 atoms): 648 to 1,425 s each on 16 vCPUs (AMD EPYC, Intel Xeon).", "r²SCAN relaxation of the stack in our DFT code, 10 runs (212 atoms): 119 to 615 s each on 16 vCPUs (AMD EPYC, Intel Xeon)."]}